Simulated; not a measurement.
{"formula": "Bi2MgCoO6", "space_group": "P2_1/c", "property": "Bader charges", "method": {"name": "r²SCAN+U (U = 2.3 eV on Co), with Bader's analysis of the density", "program": "our DFT code", "known_error": "In our tests on over 100 crystals, our DFT code's and VASP's mean charges of an element differed by 0.01 e in the median, and by about 0.3 e at most, in perchlorates, where our DFT code's match a calculation with all the electrons."}, "notes": ["A Bader charge is not an oxidation state: in a salt it's usually smaller, and in an alloy it also counts how the atoms share the space.", "Our own script averages the atoms' charges, and gives any maximum of the density on a bond between two like atoms of a non-metal or metalloid to those atoms.", "Electrons between the atoms, as in an electride, count as an atom's unless the density has a maximum there.", "The values leave out spin–orbit coupling.", "The remaining notes are on the crystal's structure and ground state.", "r²SCAN+U can choose the wrong magnetic order, or give one to a crystal that really has none."], "caution": "The crystal's structure or ground state is in some doubt; see the notes after the results.", "structure": {"cell": {"a": 5.305, "b": 5.614, "c": 9.285, "beta": 124.82}, "sites": [["Bi", "4e", 0.2335, 0.0582, 0.7433], ["Mg", "2a", 0, 0, 0], ["Co", "2d", 0.5, 0, 0.5], ["O", "4e", 0.1609, 0.184, 0.4607], ["O", "4e", 0.2612, 0.7142, 0.4477], ["O", "4e", 0.3573, 0.0348, 0.2604]], "relaxed_in": "r²SCAN+U (U = 2.3 eV on Co)", "starting_structure": "a calculated one from the Alexandria database"}, "values": {"mean_charges_e": {"Bi": 2.03, "Mg": 1.76, "Co": 1.55, "O": -1.23}, "mean_basin_volumes_Å3": {"Bi": 15.7, "Mg": 4.5, "Co": 7.0, "O": 11.8}}, "ground_state": {"method": "r²SCAN+U", "program": "our DFT code", "energy_above_hull_meV_per_atom": 76, "magnetic_order": "ferromagnetic"}, "notes_on_the_results": {"notes": ["The remaining notes are on the crystal's structure and ground state.", "The crystal comes out as a metal with its U, which suits insulators: a U favours moments, and an order of charges or orbitals that would open a gap can be missed."]}, "run_times": {"this_property": ["Our DFT code, r²SCAN+U single point with Bader charges (20 atoms, 392 k-points, spin-polarised): 2.7 min on 16 vCPUs (AMD EPYC)."]}}